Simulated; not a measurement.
{"material": "amorphous Hf₀.₉Si₀.₁O₂ on InAs", "family": "amorphous insulators on silicon, germanium and other cubic channels", "design": {"channel": "InAs", "host": "Hf", "guest": "Si", "share": 0.1, "nitrogen": 0}, "what": "one periodic stack of amorphous Hf₀.₉Si₀.₁O₂ and InAs(001), with two interfaces", "formula": "Hf45In48As40O112Si5", "method": "A stack is periodic, with two abrupt interfaces on InAs(001), and has no native oxide, interlayer, hydrogen or fixed charge. Both of the channel's faces end in In. The insulator has just enough extra anions to take the electrons of the faces' cut bonds. The insulator was melted and quenched between the faces by the learned potential PET-MAD, with every mass set to 25 u, under restraints that keep the channel whole, its back bonds free of anions, the anions apart and the film unpolarised. Then r²SCAN relaxed it for up to about eight steps at one k-point, with the channel's inner planes held, and lined up the two sides by the potentials at their atoms. The insulator's edges are medians over 6 cells of the glass alone, which PET-MAD quenched and r²SCAN relaxed. They are from PBE0 with 1/ε∞ of exact exchange, in one snapshot of PET-MAD's zero-point and 300 K vibrations. The channel's edges are HSE06's at r²SCAN's lattice, with the valence edge raised as spin–orbit coupling raises r²SCAN's. The code is our DFT code, but for the channel's lattice and spin–orbit shift and the glass's ε∞, which are VASP's.", "check_against_measurements": {"summary": "This method failed its check, against internal photoemission from one group on 12 channels and photoemission from seven groups on silicon. Between channels, a change in the insulator's conduction edge over the channel's valence edge was 0.68 eV off (root mean square), where 0.5 was allowed and predicting no change gives 0.70. A change of insulator was 0.69 eV off for electrons, against 0.64, and 0.87 for holes, against 0.92. Without silica, both were about twice as far off as predicting no change. Against internal photoemission, the conduction edges of insulators other than silica lay 0.5 eV too low on silicon, on average, and 0.5 eV too high on germanium. Barriers for holes were 0.7 eV too high on average, and Al₂O₃'s and HfO₂'s on silicon 0.9 to 2.3 eV too high. Nine of the alloy channels weren't compared, SiGe among them. The channel's gap, which the barrier for electrons subtracts, is unchecked, as are the density, the permittivity and the bonds.", "properties": {}}, "caveats": ["The potential feels no long-range field, and it sets where the ions near the interface end up, and so the interface's dipole. Melting eight pairs again in r²SCAN moved their mean barriers by up to 0.7 eV, and the standard errors leave that out.", "A stack has a gap if r²SCAN gives it over 0.3 eV at its one k-point. The others are averaged in, and the mean is unsound if they are the majority.", "By our own rule, a cell is partly crystallised if its cations' strongest Bragg peak is over half a perfect crystal's. Glassy ones have 0.15 to 0.4 of it, and some lie between.", "The hybrid's gaps of these glasses can miss those of real films by about 2 eV either way. Silica's is 9.9 eV against a measured 8.9 (Afanas'ev and Stesmans, 2000)."], "this_stack": {"electron_barrier_ev": 4.134, "hole_barrier_ev": 2.109, "r2scan_gap_at_one_k_point_ev": 1.284}, "mean_of_all_stacks": {"electron_barrier_ev": 3.641, "hole_barrier_ev": 2.602, "percent_with_a_gap": 100.0}, "partly_crystallised": false, "strongest_bragg_peak_of_the_cations": 0.2, "mean_atom_of_the_channel_faces": {"bonds_to_insulator_anions": 2.312, "bonds_to_insulator_cations": 0.125, "bonds_along_the_face": 0.0, "share_with_under_four_bonds": 0.0}, "largest_force_left_ev_angstrom": 0.337, "quench_ps": 13.8, "structure_from_learned_potential": {"lattice_angstrom": [[12.219, 0.0, 0.0], [0.0, 12.219, 0.0], [0.0, 0.0, 32.882]], "sites_fractional": [["In", 0.9894, 0.9787, 0.46], ["In", 0.2081, 0.2318, 0.4621], ["In", 0.0007, 0.5157, 0.4558], ["In", 0.2412, 0.715, 0.4637], ["In", 0.5237, 0.0442, 0.4574], ["In", 0.7696, 0.26, 0.4621], ["In", 0.536, 0.5172, 0.4682], ["In", 0.7359, 0.7688, 0.479], ["As", 0.116, 0.3751, 0.415], ["As", 0.363, 0.1347, 0.4173], ["As", 0.1357, 0.8656, 0.4199], ["As", 0.3826, 0.6087, 0.4196], ["As", 0.6416, 0.387, 0.4169], ["As", 0.8692, 0.1141, 0.4162], ["As", 0.6243, 0.8814, 0.422], ["As", 0.858, 0.6435, 0.4215], ["In", 0.9927, 0.2422, 0.3706], ["In", 0.2497, 0.998, 0.3712], ["In", 0.9989, 0.7517, 0.3728], ["In", 0.2517, 0.4976, 0.3708], ["In", 0.5038, 0.2592, 0.373], ["In", 0.7458, 0.995, 0.37], ["In", 0.4981, 0.7483, 0.3738], ["In", 0.7575, 0.5105, 0.37], ["As", 0.125, 0.125, 0.3251], ["As", 0.375, 0.375, 0.3251], ["As", 0.125, 0.625, 0.3251], ["As", 0.375, 0.875, 0.3251], ["As", 0.625, 0.125, 0.3251], ["As", 0.875, 0.375, 0.3251], ["As", 0.625, 0.625, 0.3251], ["As", 0.875, 0.875, 0.3251], ["In", 0.0, 0.0, 0.2787], ["In", 0.25, 0.25, 0.2787], ["In", 0.0, 0.5, 0.2787], ["In", 0.25, 0.75, 0.2787], ["In", 0.5, 0.0, 0.2787], ["In", 0.75, 0.25, 0.2787], ["In", 0.5, 0.5, 0.2787], ["In", 0.75, 0.75, 0.2787], ["As", 0.125, 0.375, 0.2322], ["As", 0.375, 0.125, 0.2322], ["As", 0.125, 0.875, 0.2322], ["As", 0.375, 0.625, 0.2322], ["As", 0.625, 0.375, 0.2322], ["As", 0.875, 0.125, 0.2322], ["As", 0.625, 0.875, 0.2322], ["As", 0.875, 0.625, 0.2322], ["In", 0.0, 0.25, 0.1858], ["In", 0.25, 0.0, 0.1858], ["In", 0.0, 0.75, 0.1858], ["In", 0.25, 0.5, 0.1858], ["In", 0.5, 0.25, 0.1858], ["In", 0.75, 0.0, 0.1858], ["In", 0.5, 0.75, 0.1858], ["In", 0.75, 0.5, 0.1858], ["As", 0.125, 0.125, 0.1393], ["As", 0.375, 0.375, 0.1393], ["As", 0.125, 0.625, 0.1393], ["As", 0.375, 0.875, 0.1393], ["As", 0.625, 0.125, 0.1393], ["As", 0.875, 0.375, 0.1393], ["As", 0.625, 0.625, 0.1393], ["As", 0.875, 0.875, 0.1393], ["In", 0.0051, 0.9977, 0.0933], ["In", 0.2617, 0.2404, 0.0911], ["In", 0.9984, 0.5016, 0.0944], ["In", 0.2517, 0.7513, 0.0916], ["In", 0.4957, 0.0053, 0.0919], ["In", 0.7519, 0.2505, 0.0916], ["In", 0.5066, 0.4919, 0.0943], ["In", 0.7427, 0.7569, 0.0943], ["As", 0.1247, 0.3752, 0.049], ["As", 0.3975, 0.1346, 0.0409], ["As", 0.1315, 0.8801, 0.0429], ["As", 0.3918, 0.6247, 0.0475], ["As", 0.6214, 0.3685, 0.0437], ["As", 0.8953, 0.1342, 0.0458], ["As", 0.6275, 0.8836, 0.0445], ["As", 0.8647, 0.6248, 0.0511], ["In", 0.0457, 0.2315, 0.9973], ["In", 0.2616, 0.0148, 0.9973], ["In", 0.9702, 0.7685, 0.0094], ["In", 0.2667, 0.486, 0.0081], ["In", 0.5752, 0.2483, 0.973], ["In", 0.775, 0.0022, 0.0037], ["In", 0.522, 0.7375, 0.9978], ["In", 0.7384, 0.5108, 0.0004], ["O", 0.2386, 0.2875, 0.8034], ["O", 0.3498, 0.0591, 0.9432], ["O", 0.3728, 0.9668, 0.5807], ["Hf", 0.3894, 0.9207, 0.8072], ["Hf", 0.304, 0.5458, 0.5999], ["Si", 0.7504, 0.6341, 0.7715], ["O", 0.8655, 0.2736, 0.601], ["O", 0.8549, 0.3552, 0.6768], ["O", 0.9286, 0.6741, 0.5851], ["O", 0.6651, 0.508, 0.6451], ["Hf", 0.7722, 0.6121, 0.6122], ["Hf", 0.1925, 0.1395, 0.8306], ["O", 0.72, 0.7611, 0.6246], ["Hf", 0.6003, 0.2483, 0.5321], ["O", 0.2529, 0.1478, 0.5936], ["O", 0.3662, 0.9896, 0.7535], ["O", 0.7015, 0.3656, 0.9604], ["O", 0.6224, 0.6206, 0.775], ["O", 0.9562, 0.401, 0.7604], ["O", 0.6652, 0.6508, 0.9731], ["Hf", 0.9374, 0.818, 0.5506], ["O", 0.0625, 0.5155, 0.6882], ["O", 0.803, 0.3292, 0.8141], ["Hf", 0.2215, 0.0074, 0.7324], ["Hf", 0.1941, 0.7491, 0.9443], ["Hf", 0.7343, 0.3442, 0.6332], ["O", 0.4641, 0.5105, 0.9175], ["O", 0.0721, 0.1294, 0.4842], ["Hf", 0.1537, 0.5947, 0.8445], ["O", 0.1808, 0.1558, 0.9737], ["O", 0.3721, 0.3993, 0.6896], ["O", 0.5426, 0.4104, 0.519], ["Hf", 0.0911, 0.2883, 0.7642], ["O", 0.3405, 0.7681, 0.513], ["Hf", 0.4627, 0.616, 0.779], ["O", 0.9158, 0.0923, 0.6414], ["Hf", 0.8372, 0.3556, 0.9279], ["O", 0.1258, 0.5279, 0.9027], ["O", 0.6725, 0.1152, 0.5553], ["O", 0.7935, 0.5763, 0.7308], ["O", 0.1952, 0.7282, 0.8856], ["O", 0.882, 0.8857, 0.9747], ["O", 0.7029, 0.9574, 0.5969], ["Hf", 0.8237, 0.0839, 0.5913], ["Hf", 0.474, 0.7115, 0.5437], ["O", 0.3035, 0.9054, 0.6787], ["O", 0.5023, 0.0387, 0.6328], ["O", 0.6863, 0.3719, 0.8794], ["O", 0.1968, 0.8974, 0.6122], ["O", 0.7478, 0.3165, 0.524], ["Hf", 0.326, 0.0937, 0.5413], ["Hf", 0.2403, 0.8497, 0.557], ["O", 0.2288, 0.9721, 0.8141], ["O", 0.564, 0.8398, 0.5671], ["O", 0.6674, 0.1631, 0.8528], ["Hf", 0.6907, 0.7392, 0.9214], ["Hf", 0.9256, 0.7312, 0.8123], ["O", 0.9292, 0.2979, 0.4889], ["O", 0.0285, 0.2318, 0.8269], ["Hf", 0.9707, 0.5821, 0.9164], ["O", 0.0854, 0.0378, 0.8626], ["O", 0.1532, 0.1274, 0.7679], ["O", 0.4961, 0.509, 0.8259], ["O", 0.7436, 0.8932, 0.9032], ["O", 0.9024, 0.857, 0.4911], ["O", 0.264, 0.2427, 0.522], ["Hf", 0.4229, 0.9279, 0.9198], ["Si", 0.9859, 0.195, 0.5134], ["O", 0.2816, 0.6027, 0.6605], ["Hf", 0.5628, 0.4851, 0.5746], ["O", 0.9762, 0.8486, 0.8517], ["O", 0.6533, 0.6351, 0.8801], ["O", 0.2157, 0.6653, 0.7387], ["O", 0.6211, 0.6325, 0.573], ["O", 0.4195, 0.5593, 0.5516], ["O", 0.3149, 0.8522, 0.9628], ["O", 0.1109, 0.274, 0.634], ["O", 0.3019, 0.5384, 0.8542], ["O", 0.0979, 0.7706, 0.5403], ["O", 0.4247, 0.7645, 0.7954], ["Hf", 0.718, 0.0571, 0.9022], ["Hf", 0.2399, 0.7729, 0.65], ["O", 0.1499, 0.2166, 0.8944], ["Hf", 0.0322, 0.6077, 0.639], ["O", 0.8314, 0.2268, 0.8844], ["Hf", 0.1519, 0.8802, 0.8582], ["O", 0.3362, 0.8896, 0.8718], ["O", 0.8762, 0.5812, 0.6569], ["O", 0.3285, 0.1348, 0.8669], ["O", 0.702, 0.1122, 0.9588], ["Hf", 0.5472, 0.0111, 0.5739], ["O", 0.4705, 0.0258, 0.5162], ["O", 0.899, 0.1168, 0.5348], ["O", 0.0203, 0.2271, 0.7148], ["O", 0.5547, 0.0228, 0.9016], ["O", 0.0416, 0.2728, 0.5488], ["O", 0.881, 0.4962, 0.958], ["O", 0.1289, 0.6022, 0.4861], ["O", 0.2047, 0.4672, 0.5535], ["Hf", 0.9255, 0.8791, 0.9129], ["Hf", 0.4913, 0.1559, 0.8609], ["O", 0.1934, 0.3638, 0.7227], ["O", 0.4952, 0.0285, 0.8236], ["O", 0.473, 0.1755, 0.5712], ["O", 0.9855, 0.6238, 0.8545], ["O", 0.893, 0.0387, 0.9045], ["O", 0.2784, 0.3827, 0.6193], ["O", 0.2891, 0.3709, 0.96], ["O", 0.5385, 0.8094, 0.939], ["Hf", 0.3012, 0.4884, 0.9147], ["O", 0.1374, 0.8708, 0.7423], ["Hf", 0.5161, 0.475, 0.6773], ["O", 0.3341, 0.4986, 0.7743], ["O", 0.2233, 0.9812, 0.5222], ["O", 0.7675, 0.4625, 0.5819], ["Hf", 0.5342, 0.2047, 0.6329], ["O", 0.4814, 0.2927, 0.8294], ["O", 0.0913, 0.8805, 0.9213], ["O", 0.3153, 0.3481, 0.8831], ["O", 0.0915, 0.4686, 0.8136], ["O", 0.0876, 0.7432, 0.6633], ["O", 0.2687, 0.6066, 0.9601], ["O", 0.9148, 0.9436, 0.5816], ["O", 0.5735, 0.6752, 0.4935], ["O", 0.0054, 0.4726, 0.5896], ["O", 0.2172, 0.1082, 0.6824], ["O", 0.8307, 0.5754, 0.8072], ["Hf", 0.3524, 0.3905, 0.824], ["Si", 0.7413, 0.2757, 0.8513], ["Hf", 0.3227, 0.0324, 0.6383], ["Hf", 0.0789, 0.5791, 0.5465], ["O", 0.1536, 0.7501, 0.8111], ["Hf", 0.2524, 0.2815, 0.6713], ["O", 0.345, 0.7318, 0.5936], ["O", 0.9112, 0.4408, 0.8831], ["O", 0.9457, 0.5113, 0.5159], ["Hf", 0.1873, 0.3043, 0.5765], ["Hf", 0.2723, 0.5187, 0.7167], ["O", 0.3867, 0.1918, 0.6592], ["O", 0.4591, 0.5038, 0.6226], ["Hf", 0.9275, 0.4456, 0.8204], ["Si", 0.1321, 0.7486, 0.7597], ["O", 0.961, 0.2564, 0.943], ["O", 0.158, 0.6338, 0.5982], ["Hf", 0.9683, 0.2315, 0.6587], ["O", 0.6074, 0.1859, 0.4753], ["O", 0.6992, 0.1777, 0.6345], ["O", 0.0064, 0.7025, 0.7618], ["Si", 0.6917, 0.8294, 0.5848], ["O", 0.8606, 0.716, 0.9153], ["O", 0.4772, 0.2324, 0.9224], ["O", 0.5977, 0.328, 0.5927], ["O", 0.5877, 0.3258, 0.6735], ["Hf", 0.5749, 0.4964, 0.8765], ["Hf", 0.2928, 0.2177, 0.9258], ["O", 0.0463, 0.6822, 0.9607], ["Hf", 0.9119, 0.4824, 0.7094], ["O", 0.7875, 0.7592, 0.783], ["Hf", 0.8936, 0.3833, 0.5521], ["Hf", 0.9987, 0.1689, 0.8843], ["O", 0.7633, 0.7893, 0.5448], ["O", 0.4532, 0.5826, 0.7181]]}, "structure_after_r2scan": {"lattice_angstrom": [[12.219, 0.0, 0.0], [0.0, 12.219, 0.0], [0.0, 0.0, 32.882]], "sites_fractional": [["In", 0.9831, 0.9781, 0.4632], ["In", 0.2077, 0.23, 0.4618], ["In", 0.9965, 0.5081, 0.4567], ["In", 0.2356, 0.7116, 0.4633], ["In", 0.5209, 0.041, 0.4566], ["In", 0.7648, 0.2576, 0.4618], ["In", 0.5306, 0.5143, 0.4695], ["In", 0.7306, 0.7585, 0.4791], ["As", 0.1156, 0.3735, 0.4148], ["As", 0.3615, 0.1343, 0.4168], ["As", 0.1306, 0.8668, 0.4214], ["As", 0.3803, 0.6074, 0.4199], ["As", 0.6374, 0.3863, 0.4176], ["As", 0.8669, 0.1113, 0.4164], ["As", 0.6229, 0.8769, 0.4226], ["As", 0.8567, 0.6395, 0.4222], ["In", 0.9915, 0.2406, 0.3711], ["In", 0.2472, 0.9957, 0.3719], ["In", 0.9974, 0.7507, 0.3738], ["In", 0.2505, 0.4967, 0.3709], ["In", 0.5029, 0.2583, 0.3732], ["In", 0.743, 0.9918, 0.3705], ["In", 0.4966, 0.747, 0.3742], ["In", 0.7555, 0.5083, 0.3705], ["As", 0.125, 0.125, 0.3251], ["As", 0.375, 0.375, 0.3251], ["As", 0.125, 0.625, 0.3251], ["As", 0.375, 0.875, 0.3251], ["As", 0.625, 0.125, 0.3251], ["As", 0.875, 0.375, 0.3251], ["As", 0.625, 0.625, 0.3251], ["As", 0.875, 0.875, 0.3251], ["In", 0.0, 0.0, 0.2787], ["In", 0.25, 0.25, 0.2787], ["In", 0.0, 0.5, 0.2787], ["In", 0.25, 0.75, 0.2787], ["In", 0.5, 0.0, 0.2787], ["In", 0.75, 0.25, 0.2787], ["In", 0.5, 0.5, 0.2787], ["In", 0.75, 0.75, 0.2787], ["As", 0.125, 0.375, 0.2322], ["As", 0.375, 0.125, 0.2322], ["As", 0.125, 0.875, 0.2322], ["As", 0.375, 0.625, 0.2322], ["As", 0.625, 0.375, 0.2322], ["As", 0.875, 0.125, 0.2322], ["As", 0.625, 0.875, 0.2322], ["As", 0.875, 0.625, 0.2322], ["In", 0.0, 0.25, 0.1858], ["In", 0.25, 0.0, 0.1858], ["In", 0.0, 0.75, 0.1858], ["In", 0.25, 0.5, 0.1858], ["In", 0.5, 0.25, 0.1858], ["In", 0.75, 0.0, 0.1858], ["In", 0.5, 0.75, 0.1858], ["In", 0.75, 0.5, 0.1858], ["As", 0.125, 0.125, 0.1393], ["As", 0.375, 0.375, 0.1393], ["As", 0.125, 0.625, 0.1393], ["As", 0.375, 0.875, 0.1393], ["As", 0.625, 0.125, 0.1393], ["As", 0.875, 0.375, 0.1393], ["As", 0.625, 0.625, 0.1393], ["As", 0.875, 0.875, 0.1393], ["In", 0.0018, 0.0009, 0.0925], ["In", 0.2595, 0.2431, 0.0896], ["In", 0.9974, 0.5027, 0.0929], ["In", 0.2478, 0.7538, 0.0914], ["In", 0.4941, 0.0077, 0.0914], ["In", 0.7488, 0.2527, 0.0911], ["In", 0.5021, 0.4953, 0.0938], ["In", 0.747, 0.7534, 0.094], ["As", 0.1224, 0.3767, 0.0459], ["As", 0.3936, 0.1346, 0.0397], ["As", 0.1272, 0.883, 0.0433], ["As", 0.3805, 0.6228, 0.0466], ["As", 0.6116, 0.3646, 0.0442], ["As", 0.8917, 0.1376, 0.0446], ["As", 0.6289, 0.8825, 0.0465], ["As", 0.8641, 0.6231, 0.0484], ["In", 0.0415, 0.2317, 0.994], ["In", 0.2546, 0.0115, 0.995], ["In", 0.9702, 0.7699, 0.0072], ["In", 0.2598, 0.4891, 0.0016], ["In", 0.5647, 0.2449, 0.9726], ["In", 0.7706, 0.0019, 0.0035], ["In", 0.5229, 0.7323, 0.0034], ["In", 0.7321, 0.5021, 0.0003], ["O", 0.2091, 0.266, 0.8021], ["O", 0.3471, 0.0561, 0.9437], ["O", 0.3669, 0.9601, 0.5797], ["Hf", 0.3821, 0.8893, 0.8087], ["Hf", 0.3013, 0.536, 0.6003], ["Si", 0.7361, 0.6013, 0.7783], ["O", 0.8606, 0.2732, 0.6005], ["O", 0.8553, 0.3545, 0.6773], ["O", 0.9203, 0.6716, 0.5892], ["O", 0.6573, 0.4992, 0.6447], ["Hf", 0.764, 0.6097, 0.6157], ["Hf", 0.1902, 0.1168, 0.8322], ["O", 0.7141, 0.7605, 0.6249], ["Hf", 0.5961, 0.247, 0.5321], ["O", 0.2512, 0.1422, 0.5941], ["O", 0.3308, 0.9608, 0.7566], ["O", 0.6984, 0.3529, 0.961], ["O", 0.6168, 0.5796, 0.7967], ["O", 0.9553, 0.3819, 0.7573], ["O", 0.6534, 0.6414, 0.9752], ["Hf", 0.9322, 0.8079, 0.5502], ["O", 0.0605, 0.5063, 0.6888], ["O", 0.7754, 0.324, 0.8108], ["Hf", 0.2005, 0.988, 0.7284], ["Hf", 0.1895, 0.7408, 0.935], ["Hf", 0.7317, 0.3398, 0.6347], ["O", 0.4641, 0.5085, 0.9074], ["O", 0.0689, 0.1331, 0.4824], ["Hf", 0.1396, 0.5973, 0.8439], ["O", 0.177, 0.1555, 0.9717], ["O", 0.3561, 0.3971, 0.6905], ["O", 0.5421, 0.408, 0.5199], ["Hf", 0.0744, 0.2541, 0.7597], ["O", 0.335, 0.7614, 0.5131], ["Hf", 0.4539, 0.5874, 0.7773], ["O", 0.9168, 0.0871, 0.6359], ["Hf", 0.8303, 0.3543, 0.9264], ["O", 0.1228, 0.5399, 0.9025], ["O", 0.6681, 0.1134, 0.5552], ["O", 0.7631, 0.5409, 0.7358], ["O", 0.1965, 0.7426, 0.8748], ["O", 0.8798, 0.8902, 0.9745], ["O", 0.7022, 0.9513, 0.5925], ["Hf", 0.8214, 0.0785, 0.5877], ["Hf", 0.4662, 0.7045, 0.5455], ["O", 0.2969, 0.896, 0.6767], ["O", 0.5016, 0.0292, 0.6307], ["O", 0.6724, 0.3762, 0.878], ["O", 0.188, 0.8851, 0.6106], ["O", 0.7452, 0.314, 0.5239], ["Hf", 0.3216, 0.0886, 0.5411], ["Hf", 0.2345, 0.8459, 0.5554], ["O", 0.2269, 0.9479, 0.8263], ["O", 0.5594, 0.8342, 0.5658], ["O", 0.6497, 0.1641, 0.8526], ["Hf", 0.6773, 0.7356, 0.9245], ["Hf", 0.9117, 0.7125, 0.809], ["O", 0.9257, 0.3032, 0.4867], ["O", 0.9922, 0.2481, 0.8258], ["Hf", 0.9619, 0.5824, 0.9169], ["O", 0.0508, 0.0351, 0.8509], ["O", 0.1351, 0.095, 0.7698], ["O", 0.4692, 0.4716, 0.8227], ["O", 0.7253, 0.8924, 0.907], ["O", 0.8976, 0.8493, 0.4908], ["O", 0.26, 0.2376, 0.5222], ["Hf", 0.4251, 0.9219, 0.9214], ["Si", 0.9816, 0.1993, 0.5109], ["O", 0.2757, 0.5922, 0.6622], ["Hf", 0.5608, 0.4808, 0.5768], ["O", 0.9292, 0.8472, 0.8471], ["O", 0.6425, 0.6464, 0.8794], ["O", 0.1923, 0.6493, 0.7395], ["O", 0.6133, 0.6304, 0.5755], ["O", 0.4158, 0.5507, 0.5522], ["O", 0.29, 0.8518, 0.9574], ["O", 0.1065, 0.2667, 0.6336], ["O", 0.2848, 0.5293, 0.8486], ["O", 0.093, 0.7601, 0.5397], ["O", 0.4128, 0.7362, 0.7912], ["Hf", 0.7031, 0.0575, 0.9025], ["Hf", 0.2341, 0.7629, 0.6479], ["O", 0.1405, 0.1916, 0.8889], ["Hf", 0.0234, 0.6003, 0.6385], ["O", 0.8155, 0.2283, 0.8827], ["Hf", 0.0998, 0.8705, 0.8515], ["O", 0.3888, 0.8637, 0.8704], ["O", 0.8692, 0.5803, 0.6612], ["O", 0.3262, 0.1177, 0.8675], ["O", 0.6875, 0.1059, 0.9594], ["Hf", 0.5442, 0.0047, 0.5716], ["O", 0.4646, 0.0201, 0.5148], ["O", 0.8936, 0.1172, 0.5302], ["O", 0.0008, 0.1891, 0.7127], ["O", 0.5433, 0.0246, 0.8981], ["O", 0.0357, 0.2729, 0.5476], ["O", 0.8729, 0.491, 0.9582], ["O", 0.1284, 0.5938, 0.4856], ["O", 0.2018, 0.4608, 0.5536], ["Hf", 0.8997, 0.875, 0.9111], ["Hf", 0.4814, 0.131, 0.8485], ["O", 0.1748, 0.3354, 0.7197], ["O", 0.4902, 0.0072, 0.8131], ["O", 0.4695, 0.1695, 0.5703], ["O", 0.978, 0.6444, 0.8607], ["O", 0.8773, 0.038, 0.9029], ["O", 0.2766, 0.373, 0.6181], ["O", 0.2795, 0.3715, 0.9553], ["O", 0.5333, 0.8121, 0.9466], ["Hf", 0.3036, 0.483, 0.9083], ["O", 0.1086, 0.8548, 0.737], ["Hf", 0.5079, 0.4592, 0.6787], ["O", 0.3184, 0.4839, 0.7669], ["O", 0.2149, 0.9784, 0.522], ["O", 0.7635, 0.464, 0.5824], ["Hf", 0.537, 0.1945, 0.6321], ["O", 0.4444, 0.2587, 0.8154], ["O", 0.0664, 0.8691, 0.9131], ["O", 0.302, 0.3376, 0.8783], ["O", 0.0714, 0.4789, 0.8136], ["O", 0.0837, 0.732, 0.6638], ["O", 0.2766, 0.6072, 0.953], ["O", 0.9141, 0.9407, 0.5766], ["O", 0.5706, 0.6698, 0.4945], ["O", 0.0022, 0.4709, 0.5905], ["O", 0.2163, 0.0996, 0.6813], ["O", 0.8359, 0.5543, 0.8092], ["Hf", 0.3292, 0.3719, 0.8183], ["Si", 0.7221, 0.2759, 0.8504], ["Hf", 0.3237, 0.0252, 0.638], ["Hf", 0.0803, 0.574, 0.5462], ["O", 0.0962, 0.7435, 0.8045], ["Hf", 0.253, 0.2692, 0.6692], ["O", 0.3433, 0.7237, 0.5939], ["O", 0.907, 0.4418, 0.882], ["O", 0.9421, 0.5134, 0.517], ["Hf", 0.1818, 0.2973, 0.5762], ["Hf", 0.2294, 0.5027, 0.7137], ["O", 0.3898, 0.1823, 0.659], ["O", 0.4535, 0.4964, 0.6235], ["Hf", 0.925, 0.4065, 0.8195], ["Si", 0.0957, 0.7307, 0.7521], ["O", 0.9544, 0.2522, 0.9396], ["O", 0.1557, 0.6279, 0.5991], ["Hf", 0.9623, 0.2244, 0.6569], ["O", 0.6042, 0.1818, 0.4756], ["O", 0.7016, 0.1718, 0.6349], ["O", 0.9744, 0.6736, 0.7514], ["Si", 0.6864, 0.822, 0.5836], ["O", 0.8449, 0.7122, 0.9218], ["O", 0.4608, 0.238, 0.9247], ["O", 0.5968, 0.3215, 0.5927], ["O", 0.585, 0.3144, 0.6732], ["Hf", 0.5739, 0.5053, 0.8655], ["Hf", 0.2916, 0.2113, 0.9236], ["O", 0.0473, 0.6817, 0.9598], ["Hf", 0.902, 0.4825, 0.7129], ["O", 0.7674, 0.7304, 0.7829], ["Hf", 0.8865, 0.3841, 0.5524], ["Hf", 0.9819, 0.1639, 0.8807], ["O", 0.7594, 0.7782, 0.5445], ["O", 0.5007, 0.5698, 0.7209]]}, "definitions": "The barrier for holes is the channel's valence edge less the insulator's, and that for electrons is the insulator's conduction edge less the channel's. By our own rule, the glass's valence edge passes over one filled level for every 20 anions, which in oxides usually puts it 0.2 to 0.7 eV under the highest, and with nitrogen can put it further. Its conduction edge passes over up to as many empty levels that are spread over fewer than ten atoms.", "run_times": ["r²SCAN and HSE06 on the channel's crystal in our DFT code (8 atoms): 52 s on 16 vCPUs (AMD EPYC).", "melt, quench and vibrations of the glass with PET-MAD, 6 runs (99 atoms): 1,576 to 2,757 s each on 4 vCPUs (AMD EPYC).", "r²SCAN relaxation of the glass in our DFT code, 6 runs (99 atoms): 158 to 299 s each on 16 vCPUs (AMD EPYC, Intel Xeon).", "levels of the glass in our DFT code, once with HSE06 and twice with dielectric-dependent PBE0, 6 runs (99 atoms): 419 to 753 s each on 16 vCPUs (AMD EPYC, Intel Xeon).", "melt and quench of the insulator on the channel with PET-MAD, 10 runs (250 atoms): 681 to 1,716 s each on 16 vCPUs (AMD EPYC, Intel Xeon).", "r²SCAN relaxation of the stack in our DFT code, 10 runs (250 atoms): 409 to 1,880 s each on 16 vCPUs (AMD EPYC, Intel Xeon)."]}